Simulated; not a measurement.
{"formula": "BaS", "space_group": "Pm-3m", "property": "surface energy and band edges", "of": {"face": "(1 0 0)", "termination": "half a plane of Ba, with S at 1.91 Å beneath it as cut"}, "method": {"name": "r²SCAN+rVV10 on a slab", "program": "dft"}, "notes": ["The cut leaves half of one plane on each side, and a face that ends in a whole plane can have very different values.", "The cut breaks 27.5 Ba–S (3.30 Å) bonds per nm², for the two new faces together.", "The slab is bare and stoichiometric. A learned potential (PET-OMat) chose its cut and starting positions, from which r²SCAN+rVV10 relaxed it, with its middle held.", "The remaining notes are on the crystal's structure and ground state.", "The gap in r²SCAN+rVV10 is typically 20 to 30% too narrow, by our tests."], "caution": "Some of these results are doubtful; see the notes after them.", "values": {"surface_energy_J_per_m2": null, "ionisation_energy_eV": null, "electron_affinity_eV": null}, "structure": {"cell": {"a": 3.811}, "sites": [["Ba", "1a", 0, 0, 0], ["S", "1b", 0.5, 0.5, 0.5]], "relaxed_in": "r²SCAN+rVV10", "starting_structure": "a calculated one from the Materials Cloud three-dimensional crystals database, as copied in the data set Massive Atomic Diversity", "slab": {"atoms": 24, "thickness_A": 22.9, "surface_cell": {"a": 5.39, "b": 5.39, "gamma": 90.0}}}, "ground_state": {"method": "r²SCAN+rVV10", "program": "dft", "energy_above_hull_meV_per_atom": 158, "magnetic_order": "none"}, "notes_on_the_results": {"notes": ["More than 3.5 Å below the face, neighbouring atoms move 0.5 Å against each other as the slab relaxes, so it may no longer be a piece of this crystal. So its figures are unreliable, and none is given as a value.", "The remaining notes are on the crystal's structure and ground state.", "The crystal lies 158 meV per atom above another structure of this formula, a measured one (COD 9008600) in space group Fm-3m."], "on_the_method": {"known_error": "None applies, since it gives no value."}}, "run_times": {"this_property": ["The learned potential PET-OMat, first guess at the structure, which DFT may not use (2 atoms): 7 s on 4 vCPUs (Intel Xeon).", "The learned potential PET-OMat, screening and relaxations of candidate slabs, 3 runs (at most 128 atoms): from 22 s (1 face) to 2.4 min (8 faces) on 16 vCPUs, summing to 3.1 min.", "r²SCAN+rVV10 relaxation in a fixed cell (20 atoms, 9 k-points, cell with vacuum, 6 steps): 4 s on one H100 GPU.", "r²SCAN+rVV10 relaxation in a fixed cell (40 atoms, 6 k-points, cell with vacuum, 7 steps): 30 s on 16 vCPUs (Intel Xeon).", "r²SCAN+rVV10 single point (20 atoms, 16 k-points, cell with vacuum): 6 s on 16 vCPUs (AMD EPYC).", "r²SCAN+rVV10 single point, 4 runs: from 4 s (2 atoms, 256 k-points) to 83 s (40 atoms, 8 k-points, cell with vacuum) on 4 vCPUs, summing to 98 s.", "r²SCAN+rVV10 relaxation in a fixed cell, 4 runs (cell with vacuum): from 9 s (16 atoms, 15 k-points, 2 steps) to 44 s (56 atoms, 6 k-points, 6 steps) on 16 vCPUs, summing to 93 s.", "r²SCAN+rVV10 relaxation in a fixed cell, 2 runs (cell with vacuum): 15 s (12 atoms, 15 k-points, 4 steps) and 28 s (16 atoms, 9 k-points, 6 steps) on 4 vCPUs (Intel Xeon).", "r²SCAN+rVV10 single point, 3 runs (cell with vacuum): from 13 s (40 atoms, 4 k-points) to 40 s (56 atoms, 8 k-points) on 16 vCPUs, summing to 78 s.", "r²SCAN+rVV10 single point, 7 runs: from 6 s (4 atoms, 112 k-points) to 33 s (24 atoms, 16 k-points, cell with vacuum) on 4 vCPUs (Intel Xeon), summing to 2.4 min.", "r²SCAN+rVV10 single point with band energies, 4 runs (cell with vacuum): from 16 s (16 atoms, 24 k-points, bands at 33 k-points) to 57 s (56 atoms, 8 k-points, bands at 14 k-points) on 16 vCPUs (AMD EPYC), summing to 2.0 min.", "r²SCAN+rVV10 single point with band energies, 2 runs (2 atoms, bands at 1 k-point): 4 s (256 k-points) and 5 s (128 k-points) on 4 vCPUs (Intel Xeon).", "HSE06 single point (2 atoms, 256 k-points): 4 s on 16 vCPUs (Intel Xeon).", "HSE06 single point, 3 runs (cell with vacuum): from 16 s (12 atoms, 12 k-points) to 63 s (40 atoms, 4 k-points) on 16 vCPUs (AMD EPYC), summing to 1.7 min.", "Together these used 3.1 vCPU-hours and 4 s of an H100.", "These runs were for 4 cuts of its faces together."]}}